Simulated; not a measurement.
{"formula": "FeS6F2", "space_group": "P-1", "property": "surface energy and band edges", "of": {"face": "(0 1 2)", "termination": "S, with F at 0.18 Å beneath it as cut"}, "method": {"name": "r²SCAN+rVV10 on a slab, with HSE06 for the band edges that are marked so", "program": "dft", "known_error": "Magnets with a gap are untested, and on ten faces of other crystals ionisation energies were on average 0.8 eV too low in r²SCAN and 0.4 eV off in HSE06, and up to 1.7 and 1.1 too low."}, "notes": ["The slab was started in the crystal's magnetic order, and no other was tried at the face.", "The band edges are the crystal's own, and leave out the face's states in the gap.", "Layers, chains or molecules can stay where the learned potential left them, with forces under the limit, so the outer atoms' moves are unsure.", "The moments are sizes, for each element's outermost atoms, however deep those lie. Each is within a sphere whose radius is about 0.4 of its atom's shortest bond, so a change in that bond at the face changes the value by that alone.", "The cut breaks 4.0 S–S (2.10 Å) bonds per nm², for the two new faces together.", "The slab's atoms weren't shaken in DFT, so any distortion that orders the orbitals at the face may have been missed. In our tests with a U on six faces whose ions have a choice of orbitals, shaking lowered two surface energies, by 12 and 23%.", "The slab is bare and stoichiometric. A learned potential (PET-OMat) chose its cut and starting positions, from which r²SCAN+rVV10 relaxed it, with its middle held. A reconstruction may have been missed.", "The remaining notes are on the crystal's structure and ground state.", "Without a U, the gap in r²SCAN+rVV10 of a compound with moments on an open d shell can be several times too narrow.", "r²SCAN+rVV10 can choose the wrong magnetic order, or give one to a crystal that really has none."], "caution": "Some of these results are doubtful; see the notes after them.", "structure": {"cell": {"a": 3.668, "b": 6.701, "c": 6.993, "alpha": 77.53, "beta": 84.22, "gamma": 84.1}, "sites": [["Fe", "1a", 0, 0, 0], ["S", "2i", 0.0547, 0.757, 0.5738], ["S", "2i", 0.1414, 0.2638, 0.693], ["S", "2i", 0.1706, 0.4828, 0.2332], ["F", "2i", 0.4309, 0.8471, 0.9284]], "relaxed_in": "r²SCAN+rVV10", "starting_structure": "a calculated one from the Alexandria database", "slab": {"atoms": 108, "thickness_A": 19.9, "surface_cell": {"a": 7.34, "b": 14.02, "gamma": 77.7}}}, "values": {"surface_energy_J_per_m2": 0.1, "ionisation_energy_eV": 5.18, "electron_affinity_eV": 3.95, "ionisation_energy_hse06_eV": 5.95, "electron_affinity_hse06_eV": 3.52, "gap_at_face_eV": 1.04, "filled_surface_states_above_valence_top_eV": 0.19, "tensile_surface_stress_averaged_over_directions_N_per_m": 0.0, "outer_atoms_move_out_from_slab_middle_A": {"S": {"least": 0.09, "greatest": 1.29}}, "moment_within_spheres_of_topmost_atoms_μB": {"Fe": 3.19}, "their_moment_within_spheres_in_the_crystal_μB": {"Fe": 3.24}}, "ground_state": {"method": "r²SCAN+rVV10", "program": "dft", "energy_above_hull_meV_per_atom": 212, "magnetic_order": "antiferromagnetic"}, "notes_on_the_results": {"notes": ["Relaxing forms new S–S bonds of 2.04 Å in place of severed ones.", "It moves S atoms by up to 2.7 Å, so the values are of a face that has rearranged, and may no longer end as it was cut.", "The surface stress isn't converged with thickness: a thinner slab gives 0.2 N/m."]}, "run_times": {"this_property": ["The learned potential PET-OMat, first guess at the structure, which DFT may not use (18 atoms): 20 s on 4 vCPUs (AMD EPYC).", "The learned potential PET-OMat, screening and relaxations of candidate slabs, 4 runs (at most 96 atoms): from 99 s (1 face) to 9.1 min (16 faces) on 16 vCPUs (AMD EPYC), summing to 16 min.", "r²SCAN+rVV10 relaxation in a fixed cell, 6 runs (spin-polarised, cell with vacuum): from 17 s (36 atoms, 6 k-points, 5 steps) to 2.7 min (72 atoms, 6 k-points, 16 steps) on 16 vCPUs, summing to 7.7 min.", "r²SCAN+rVV10 single point, 13 runs (spin-polarised): from 6 s (18 atoms, 36 k-points) to 2.2 min (54 atoms, 9 k-points, cell with vacuum) on 16 vCPUs, summing to 7.6 min.", "r²SCAN+rVV10 single point with band energies, 4 runs (spin-polarised): from 4 s (18 atoms, 3×3×3 k-mesh, bands at 1 k-point) to 2.2 min (108 atoms, 6 k-points, bands at 17 k-points, cell with vacuum) on 16 vCPUs (AMD EPYC), summing to 4.3 min.", "HSE06 single point with band energies (18 atoms, 3×3×3 k-mesh, bands at 3 k-points, spin-polarised): 23 s on 16 vCPUs (AMD EPYC).", "HSE06 single point, 3 runs (spin-polarised, cell with vacuum): from 49 s to 2.2 min (both of those: 36 atoms, 4 k-points) on 16 vCPUs, summing to 5.0 min.", "Together these used 11 vCPU-hours.", "These runs were for 3 cuts of its faces together."]}}